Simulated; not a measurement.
{"formula": "YMgAlSe4", "space_group": "Imma", "property": "electric field gradients and quadrupole couplings", "method": {"name": "r²SCAN+rVV10", "program": "dft", "known_error": "In our tests on 74 crystals, 83 quadrupole couplings of various elements lay typically 10% from the measured ones, and within 25% four times in five, though small ones can be far off."}, "notes": ["The gradients are for atoms at rest. Vzz is the tensor's principal value of largest size. A coupling is the size of eQVzz/h, for the isotope's tabulated quadrupole moment Q (Stone, IAEA, INDC(NDS)-0833, 2021). A site's number counts its element's sites in the structure's order."], "caution": "The crystal's structure or ground state is in some doubt; see the notes after the results.", "structure": {"cell": {"a": 7.867, "b": 7.874, "c": 11.121}, "sites": [["Y", "4c", 0.25, 0.25, 0.25], ["Mg", "4a", 0, 0, 0], ["Al", "4e", 0, 0.25, 0.619], ["Se", "8h", 0, 0.0065, 0.7524], ["Se", "8i", 0.2408, 0.25, 0.9963]], "relaxed_in": "r²SCAN+rVV10", "starting_structure": "a calculated one from the Alexandria database"}, "values": {"sites": {"Y": {"Vzz_1e21_V_per_m2": 3.2, "asymmetry": 0.08}, "Mg": {"Vzz_1e21_V_per_m2": 0.52, "asymmetry": 0.08, "isotope": "25Mg", "quadrupole_coupling_size_MHz": 2.48, "highest_NQR_line_MHz": 0.743}, "Al": {"Vzz_1e21_V_per_m2": -0.7, "asymmetry": 0.72, "Vzz_axis": "along a", "isotope": "27Al", "quadrupole_coupling_size_MHz": 2.47, "highest_NQR_line_MHz": 0.684}, "Se1": {"Vzz_1e21_V_per_m2": 18.2, "asymmetry": 0.21}, "Se2": {"Vzz_1e21_V_per_m2": 20.0, "asymmetry": 0.24}}}, "ground_state": {"method": "r²SCAN+rVV10", "program": "dft", "energy_above_hull_meV_per_atom": 58, "magnetic_order": "none"}, "notes_on_the_results": {"notes": ["By Löwdin's projections, Al's p orbital along the axis of Vzz holds 0.55 electrons, and the two across it 0.52 each on average. These counts move charge from anions to cations, so they compare only between sites with like neighbours, and to about 0.03 electron. In our tests an imbalance of under 0.2 electron followed the gradient poorly.", "The remaining notes are on the crystal's structure and ground state.", "At its size, the gap in r²SCAN+rVV10 is typically 20 to 40% too narrow, by our tests, and can be under half the real one."]}, "run_times": {"this_property": ["r²SCAN+rVV10 single point with electric field gradients (14 atoms, 5×5×5 k-mesh): 23 s on 4 vCPUs (AMD EPYC).", "r²SCAN+rVV10 single point (14 atoms, 5×5×5 k-mesh): 29 s on 4 vCPUs (AMD EPYC).", "Together these used 3.5 vCPU-minutes."]}}